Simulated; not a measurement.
{"material": "amorphous Mg₀.₇Si₀.₃O₁.₃ on 4H-SiC", "family": "amorphous insulators on GaN and silicon carbide", "design": {"channel": "4H-SiC", "host": "Mg", "guest": "Si", "share": 0.3, "nitrogen": 0}, "what": "one cell of amorphous Mg₀.₇Si₀.₃O₁.₃", "formula": "Mg38O70Si16", "method": "Quenched from the melt with the learned potential PET-MAD, which also gave the vibrations, and relaxed with its cell in r²SCAN (our DFT code). The gap with vibrations is from one snapshot, so its difference from the gap at rest is noisy. A gap is at Γ. It passes over one filled level for every 20 anions, and up to as many empty ones that are spread over fewer than ten atoms. The optical permittivity is from r²SCAN in VASP.", "check_against_measurements": {"summary": "Barriers for holes were compared with 18 photoemission values from three groups, mostly of simple oxides on GaN. A change of insulator within one group's values was 0.63 eV off, against 1.03 eV for predicting no change, but among the metal oxides alone it was hardly better than predicting no change. Barriers for electrons failed the same check (1.6 eV off, no better than no change), and oxynitrides, the interface's own dipole and the other properties are unchecked.", "properties": {"barrier for holes": {"bar": "missed, with an error in a change of 0.63 eV, where 0.5 was allowed and predicting no change gives 1.03", "least_change_taken_as_resolved": "0.65 eV"}}, "failed": {"barrier for electrons": "an error in a change of 1.63 eV, against a bar of 0.50 and 1.60 for predicting no change"}}, "known_limit": "Against 12 measured cases on GaN and SiC, ten of this method's conduction edges were within about 0.8 eV, as often high as low. MgO's was about 3 eV too low, and that of an oxide of Al and Ti 1.5 eV too high. So a change in the barrier for electrons between insulators was no better than predicting none.", "caveats": ["By our own rule, a cell is partly crystallised if its cations' strongest Bragg peak is over half a perfect crystal's. Glassy ones have 0.15 to 0.4 of it, and some lie between.", "The hybrid's gaps of these glasses can miss those of real films by about 2 eV either way. Silica's is 9.9 eV against a measured 8.9 (Afanas'ev and Stesmans, 2000), and MgO's barriers on GaN are 2.3 eV for holes and 0.1 for electrons, against a measured 1.2 and 2.8 (Supardan and colleagues, 2019)."], "quench_ps": 14.7, "partly_crystallised": false, "density_g_cm3": 2.888, "optical_permittivity_zz": 2.616, "gap_ev": {"r2scan": 4.255, "hse06": 5.329, "dielectric_dependent_pbe0": 7.375, "dielectric_dependent_pbe0_with_vibrations": 7.224}, "cations": {"Mg": {"anions_around": 4.974, "median_bond_angstrom": 2.047}, "Si": {"anions_around": 4.0, "median_bond_angstrom": 1.635}}, "largest_force_left_ev_angstrom": 0.04, "structure_from_learned_potential": {"lattice_angstrom": [[11.267, 0.0, 0.0], [0.0, 11.267, 0.0], [0.0, 0.0, 11.267]], "sites_fractional": [["Mg", 0.7379, 0.5222, 0.3448], ["Mg", 0.6869, 0.4795, 0.0395], ["O", 0.3358, 0.7023, 0.0516], ["Mg", 0.8839, 0.7815, 0.9948], ["O", 0.6155, 0.4632, 0.2143], ["O", 0.3872, 0.0395, 0.0237], ["O", 0.1403, 0.2515, 0.6315], ["Mg", 0.6163, 0.9276, 0.8898], ["Mg", 0.178, 0.7705, 0.9717], ["O", 0.3766, 0.3223, 0.2755], ["Mg", 0.4577, 0.39, 0.1386], ["O", 0.4099, 0.0803, 0.3168], ["Mg", 0.0326, 0.123, 0.9103], ["O", 0.7416, 0.489, 0.867], ["O", 0.7312, 0.3917, 0.4865], ["O", 0.258, 0.7443, 0.4626], ["Mg", 0.8018, 0.1558, 0.6956], ["Si", 0.4156, 0.4809, 0.8966], ["O", 0.5077, 0.8125, 0.9539], ["Mg", 0.1067, 0.2668, 0.4523], ["O", 0.4195, 0.6032, 0.8254], ["O", 0.0692, 0.4999, 0.8117], ["O", 0.2607, 0.8431, 0.8381], ["O", 0.8025, 0.1021, 0.5254], ["Si", 0.6824, 0.0876, 0.438], ["Si", 0.7808, 0.3662, 0.8071], ["O", 0.9664, 0.3877, 0.4784], ["O", 0.4333, 0.7142, 0.6182], ["Mg", 0.4258, 0.5384, 0.6586], ["O", 0.3661, 0.1721, 0.6759], ["O", 0.1365, 0.8993, 0.0806], ["Mg", 0.7235, 0.647, 0.7645], ["Mg", 0.1276, 0.4319, 0.9646], ["Si", 0.606, 0.4411, 0.538], ["O", 0.9076, 0.855, 0.4345], ["Mg", 0.9685, 0.5748, 0.1295], ["O", 0.2138, 0.1507, 0.2164], ["O", 0.9113, 0.9701, 0.9252], ["Mg", 0.8591, 0.7688, 0.5855], ["Mg", 0.3518, 0.9988, 0.8446], ["O", 0.377, 0.9252, 0.4966], ["O", 0.94, 0.883, 0.704], ["O", 0.1343, 0.4045, 0.3311], ["Mg", 0.6269, 0.6813, 0.5202], ["O", 0.7533, 0.8557, 0.1107], ["Mg", 0.0313, 0.3343, 0.7566], ["O", 0.7712, 0.3292, 0.1001], ["Mg", 0.8465, 0.2609, 0.4369], ["O", 0.7036, 0.1975, 0.3478], ["O", 0.521, 0.2287, 0.1139], ["O", 0.9855, 0.4149, 0.0613], ["O", 0.802, 0.6264, 0.4832], ["Si", 0.0216, 0.6319, 0.7788], ["Mg", 0.1208, 0.8682, 0.7348], ["O", 0.6834, 0.2704, 0.7633], ["Mg", 0.4965, 0.9288, 0.3293], ["O", 0.2768, 0.2127, 0.4444], ["O", 0.1416, 0.5934, 0.09], ["O", 0.768, 0.8042, 0.8627], ["Mg", 0.6505, 0.2839, 0.2131], ["Mg", 0.0395, 0.126, 0.2261], ["Mg", 0.3178, 0.3165, 0.5912], ["O", 0.5222, 0.456, 0.9861], ["Mg", 0.2872, 0.9922, 0.159], ["O", 0.7399, 0.0073, 0.7626], ["Mg", 0.8107, 0.0293, 0.0626], ["Mg", 0.4036, 0.0949, 0.5255], ["O", 0.8937, 0.627, 0.7082], ["O", 0.5622, 0.5333, 0.4339], ["Si", 0.7118, 0.7225, 0.1462], ["O", 0.7406, 0.7073, 0.285], ["O", 0.3548, 0.5492, 0.2237], ["O", 0.461, 0.1851, 0.8869], ["O", 0.1347, 0.9272, 0.301], ["O", 0.2935, 0.4843, 0.54], ["O", 0.4182, 0.8678, 0.1855], ["O", 0.1137, 0.697, 0.6871], ["O", 0.5773, 0.0794, 0.5361], ["O", 0.7923, 0.6311, 0.0677], ["O", 0.9882, 0.161, 0.3866], ["Si", 0.8444, 0.9164, 0.8048], ["Mg", 0.2936, 0.2332, 0.8314], ["O", 0.4925, 0.9347, 0.7637], ["Si", 0.5045, 0.1281, 0.0129], ["Mg", 0.5143, 0.607, 0.2863], ["Si", 0.3924, 0.7798, 0.498], ["O", 0.1343, 0.2742, 0.8923], ["O", 0.6343, 0.057, 0.0076], ["O", 0.0196, 0.7147, 0.9015], ["Si", 0.11, 0.1155, 0.6776], ["Si", 0.3214, 0.1932, 0.3044], ["O", 0.6226, 0.5379, 0.6479], ["O", 0.1771, 0.062, 0.7957], ["O", 0.3806, 0.3876, 0.7911], ["O", 0.3043, 0.4718, 0.0028], ["O", 0.5661, 0.6966, 0.1385], ["O", 0.9142, 0.5153, 0.2856], ["O", 0.498, 0.7565, 0.3998], ["Si", 0.8972, 0.3054, 0.0403], ["Si", 0.0489, 0.8815, 0.1952], ["Mg", 0.5141, 0.2529, 0.7351], ["Mg", 0.2023, 0.9104, 0.4524], ["O", 0.9811, 0.7525, 0.1935], ["O", 0.0531, 0.6023, 0.4393], ["Si", 0.2808, 0.5794, 0.1046], ["O", 0.9506, 0.1738, 0.0731], ["Mg", 0.2983, 0.4498, 0.3638], ["O", 0.9359, 0.9776, 0.1968], ["Mg", 0.1822, 0.6187, 0.5501], ["Mg", 0.6138, 0.9423, 0.6469], ["Mg", 0.8059, 0.8871, 0.2925], ["Mg", 0.9192, 0.6925, 0.3641], ["O", 0.5022, 0.353, 0.5803], ["O", 0.6688, 0.9687, 0.3566], ["O", 0.9755, 0.1386, 0.7298], ["O", 0.8713, 0.37, 0.6948], ["O", 0.6921, 0.7888, 0.635], ["Mg", 0.9552, 0.0145, 0.4825], ["O", 0.8735, 0.2903, 0.8964], ["Si", 0.458, 0.7822, 0.08], ["O", 0.1148, 0.0078, 0.577], ["Mg", 0.8597, 0.4956, 0.5794], ["Mg", 0.4177, 0.7745, 0.7933], ["Si", 0.0206, 0.4771, 0.378]]}, "structure_after_r2scan": {"lattice_angstrom": [[11.057, -0.119, -0.116], [-0.119, 11.324, -0.163], [-0.116, -0.163, 11.451]], "sites_fractional": [["Mg", 0.741, 0.5189, 0.3426], ["Mg", 0.6875, 0.4731, 0.0357], ["O", 0.3356, 0.7047, 0.0544], ["Mg", 0.8802, 0.7778, 0.9931], ["O", 0.6195, 0.4628, 0.2148], ["O", 0.3895, 0.0381, 0.0211], ["O", 0.1384, 0.251, 0.6309], ["Mg", 0.6165, 0.9283, 0.8884], ["Mg", 0.177, 0.7739, 0.9829], ["O", 0.3853, 0.322, 0.2813], ["Mg", 0.4572, 0.391, 0.142], ["O", 0.4124, 0.0816, 0.3259], ["Mg", 0.0275, 0.1282, 0.9035], ["O", 0.7362, 0.484, 0.8628], ["O", 0.7272, 0.3943, 0.4784], ["O", 0.2564, 0.7425, 0.4623], ["Mg", 0.7992, 0.1458, 0.6873], ["Si", 0.4148, 0.4823, 0.8962], ["O", 0.5098, 0.8152, 0.957], ["Mg", 0.1083, 0.2751, 0.453], ["O", 0.4274, 0.603, 0.8271], ["O", 0.0681, 0.5021, 0.8114], ["O", 0.2589, 0.8448, 0.8516], ["O", 0.8133, 0.1032, 0.5169], ["Si", 0.686, 0.0863, 0.437], ["Si", 0.781, 0.3636, 0.8024], ["O", 0.9681, 0.3937, 0.4791], ["O", 0.4287, 0.7146, 0.6205], ["Mg", 0.4281, 0.5409, 0.6613], ["O", 0.3639, 0.1704, 0.672], ["O", 0.1432, 0.8983, 0.1014], ["Mg", 0.7207, 0.6455, 0.7622], ["Mg", 0.1222, 0.435, 0.9604], ["Si", 0.5987, 0.4364, 0.5299], ["O", 0.9008, 0.8558, 0.4342], ["Mg", 0.9682, 0.5745, 0.1353], ["O", 0.2197, 0.1484, 0.2152], ["O", 0.9124, 0.9708, 0.9261], ["Mg", 0.8576, 0.7738, 0.5837], ["Mg", 0.3518, 0.9999, 0.8465], ["O", 0.3843, 0.9234, 0.4994], ["O", 0.9421, 0.8784, 0.7106], ["O", 0.1408, 0.4129, 0.3376], ["Mg", 0.626, 0.6757, 0.5191], ["O", 0.7527, 0.8495, 0.1106], ["Mg", 0.0314, 0.3344, 0.7527], ["O", 0.7678, 0.3248, 0.0951], ["Mg", 0.8478, 0.2632, 0.4358], ["O", 0.7005, 0.1947, 0.3477], ["O", 0.5185, 0.2308, 0.1109], ["O", 0.9857, 0.4157, 0.0627], ["O", 0.7988, 0.6264, 0.4811], ["Si", 0.022, 0.6328, 0.78], ["Mg", 0.1189, 0.8677, 0.7496], ["O", 0.6853, 0.2615, 0.7581], ["Mg", 0.4944, 0.9266, 0.3362], ["O", 0.2767, 0.2175, 0.4436], ["O", 0.1393, 0.5981, 0.0935], ["O", 0.765, 0.8027, 0.8623], ["Mg", 0.6516, 0.2821, 0.2139], ["Mg", 0.0411, 0.1357, 0.2185], ["Mg", 0.3174, 0.3165, 0.5946], ["O", 0.5181, 0.4535, 0.9893], ["Mg", 0.298, 0.997, 0.1564], ["O", 0.7399, 0.002, 0.7611], ["Mg", 0.8136, 0.0289, 0.0637], ["Mg", 0.408, 0.0992, 0.5221], ["O", 0.8919, 0.6273, 0.7078], ["O", 0.5435, 0.5254, 0.4312], ["Si", 0.7115, 0.7167, 0.1442], ["O", 0.7364, 0.7013, 0.2818], ["O", 0.3577, 0.5444, 0.2172], ["O", 0.4597, 0.1808, 0.884], ["O", 0.1167, 0.9343, 0.3239], ["O", 0.2934, 0.4838, 0.5473], ["O", 0.4264, 0.8728, 0.1853], ["O", 0.1177, 0.6973, 0.6934], ["O", 0.5854, 0.0776, 0.5389], ["O", 0.7928, 0.6268, 0.0663], ["O", 0.9895, 0.1727, 0.3744], ["Si", 0.8441, 0.9133, 0.8061], ["Mg", 0.2921, 0.2323, 0.8267], ["O", 0.4891, 0.931, 0.7656], ["Si", 0.5065, 0.1296, 0.0095], ["Mg", 0.5201, 0.6079, 0.2835], ["Si", 0.3938, 0.7778, 0.5002], ["O", 0.1343, 0.2765, 0.8884], ["O", 0.6382, 0.0605, 0.0052], ["O", 0.0192, 0.7167, 0.9022], ["Si", 0.1072, 0.1147, 0.6741], ["Si", 0.3254, 0.1947, 0.3088], ["O", 0.6195, 0.5355, 0.6398], ["O", 0.1768, 0.0606, 0.79], ["O", 0.382, 0.3865, 0.7899], ["O", 0.2985, 0.4803, 0.9939], ["O", 0.563, 0.6923, 0.1345], ["O", 0.9166, 0.5145, 0.2871], ["O", 0.4987, 0.7528, 0.4032], ["Si", 0.8956, 0.3052, 0.0368], ["Si", 0.0469, 0.885, 0.2068], ["Mg", 0.514, 0.2492, 0.7346], ["Mg", 0.203, 0.9072, 0.462], ["O", 0.9779, 0.7552, 0.2017], ["O", 0.0515, 0.608, 0.4464], ["Si", 0.2808, 0.5813, 0.103], ["O", 0.9505, 0.1756, 0.0675], ["Mg", 0.313, 0.4524, 0.3713], ["O", 0.9343, 0.9813, 0.1975], ["Mg", 0.1853, 0.6206, 0.5564], ["Mg", 0.6069, 0.9364, 0.6465], ["Mg", 0.8014, 0.8823, 0.2909], ["Mg", 0.9188, 0.6944, 0.3669], ["O", 0.5016, 0.3423, 0.5756], ["O", 0.6683, 0.9667, 0.3562], ["O", 0.9736, 0.1395, 0.7293], ["O", 0.8698, 0.3728, 0.6916], ["O", 0.6891, 0.7862, 0.6348], ["Mg", 0.9689, 0.0171, 0.451], ["O", 0.8754, 0.2936, 0.8935], ["Si", 0.4614, 0.7848, 0.0804], ["O", 0.1112, 0.0126, 0.5702], ["Mg", 0.8568, 0.4982, 0.5791], ["Mg", 0.4134, 0.7739, 0.8001], ["Si", 0.0239, 0.4819, 0.3819]]}, "run_times": ["r²SCAN and HSE06 on the channel's crystal in our DFT code (8 atoms): 8 s on 16 vCPUs (Intel Xeon).", "melt, quench and vibrations of the glass with PET-MAD, 6 runs (124 atoms): 2,793 to 3,827 s each on 4 vCPUs (AMD EPYC).", "r²SCAN relaxation of the glass in our DFT code, 6 runs (124 atoms): 147 to 289 s each on 16 vCPUs (AMD EPYC, Intel Xeon).", "levels of the glass in our DFT code, once with HSE06 and twice with dielectric-dependent PBE0, 6 runs (124 atoms): 283 to 440 s each on 16 vCPUs (AMD EPYC, Intel Xeon).", "melt and quench of the insulator on the channel with PET-MAD, 10 runs (295 atoms): 744 to 2,264 s each on 16 vCPUs (AMD EPYC, Intel Xeon).", "r²SCAN relaxation of the stack in our DFT code, 10 runs (391 atoms): 143 to 557 s each on 16 vCPUs (AMD EPYC, Intel Xeon)."]}